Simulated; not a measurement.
{"formula": "Cs2RbK2ReO6", "space_group": "C2/m", "property": "Bader charges", "method": {"name": "r²SCAN, with Bader's analysis of the density", "program": "our DFT code", "known_error": "In our tests on over 100 crystals, our DFT code's and VASP's mean charges of an element differed by 0.01 e in the median, and by about 0.3 e at most, in perchlorates, where our DFT code's match a calculation with all the electrons."}, "notes": ["A Bader charge is not an oxidation state: in a salt it's usually smaller, and in an alloy it also counts how the atoms share the space.", "Our own script averages the atoms' charges, and gives any maximum of the density on a bond between two like atoms of a non-metal or metalloid to those atoms.", "The values leave out spin–orbit coupling.", "The remaining notes are on the crystal's structure and ground state.", "The gap in r²SCAN is typically 20 to 30% too narrow, by our tests."], "structure": {"cell": {"a": 6.441, "b": 11.252, "c": 6.664, "beta": 110.33}, "sites": [["Cs", "4g", 0, 0.3274, 0], ["Rb", "2a", 0, 0, 0], ["K", "4h", 0, 0.1663, 0.5], ["Re", "2d", 0, 0.5, 0.5], ["O", "4i", 0.3215, 0, 0.6756], ["O", "8j", 0.1838, 0.3808, 0.6748]], "relaxed_in": "r²SCAN", "starting_structure": "a calculated one from the Open Quantum Materials Database"}, "values": {"mean_charges_e": {"Cs": 0.83, "Rb": 0.84, "K": 0.84, "Re": 3.07, "O": -1.21}, "mean_basin_volumes_Å3": {"Cs": 31.4, "Rb": 24.8, "K": 19.0, "Re": 8.9, "O": 15.3}}, "ground_state": {"method": "r²SCAN", "program": "our DFT code", "energy_above_hull_meV_per_atom": 8, "magnetic_order": "none"}, "run_times": {"this_property": ["Our DFT code, r²SCAN single point with Bader charges (12 atoms, 180 k-points): 20 s on 4 vCPUs (Intel Xeon)."]}}